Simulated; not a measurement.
{"formula": "MoGe2", "space_group": "Pnma", "property": "core-level shift in X-ray photoemission", "of": {"line": "Mo 3d", "reference": "molybdenum, in space group 229"}, "method": {"name": "r²SCAN without spin–orbit coupling, with a core electron lifted to the Fermi level on one atom in a supercell of 48 atoms, and the valence electrons relaxed (ΔSCF). Our own script subtracts the reference crystal's result", "program": "VASP 6.6.1", "known_error": "In our tests on 43 lines of metals it missed the measured shifts by 0.3 eV on average, and Pd's and Pt's in intermetallics were about 0.6 too high."}, "notes": ["A positive shift is a higher binding energy than the reference's. The initial-state part is from the level's depth in the ground state, and the screening part is positive where the hole is screened less well than in the reference. Satellites, vibrations and surfaces are left out.", "The level's depth is from the crystal's own cell, and the screening part from two runs of the supercell with the same settings, with the hole and without. There the hole's atom is a species of its own, and the others may have softer PAW files.", "The reference was calculated at its measured structure."], "values": {"binding_energy_from_the_fermi_level_eV": 227.53, "binding_energy_shift_eV": -0.37, "initial_state_part_eV": -0.36, "screening_part_eV": -0.01, "counted_from": "the Fermi level", "reference_counted_from": "the Fermi level"}, "structure": {"cell": {"a": 6.349, "b": 3.462, "c": 8.575}, "sites": [["Mo", "4c", 0.2498, 0.25, 0.1711], ["Ge", "4c", 0.0633, 0.25, 0.8685], ["Ge", "4c", 0.1353, 0.25, 0.4597]], "relaxed_in": "r²SCAN", "starting_structure": "a measured one from the Crystallography Open Database"}, "ground_state": {"method": "r²SCAN", "program": "our DFT code", "energy_above_hull_meV_per_atom": 0, "magnetic_order": "none"}, "run_times": {"this_property": ["VASP, r²SCAN ground state with its core levels, 2 runs: 26 s (1 atom, 24×24×24 k-mesh) and 4.6 min (12 atoms, 490 k-points) on 16 vCPUs (AMD EPYC).", "VASP, r²SCAN ΔSCF core-level binding energy from a ground state and a core-hole run, 2 runs: 4.3 min (27 atoms, 4×4×4 k-mesh) and 8.7 min (48 atoms, 32 k-points) on 16 vCPUs.", "Together these used 4.8 vCPU-hours.", "Its runs, timed or not, include those on its reference."]}}